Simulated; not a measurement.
{"formula": "YAu4Sb", "space_group": "F-43m", "property": "optical response and colour of a metal", "method": {"name": "r²SCAN", "program": "dft", "known_error": "In our tests on 21 metals, its reflectance near 633 nm missed the measured one by 4 percentage points in the median, but by 19 to 28 in copper, TiN and AuAl₂, and in an earlier test by 38 in VN."}, "notes": ["The spectrum is that of independent particles, without local fields or spin–orbit coupling. The free electrons' damping isn't calculated, but taken as 0.1 eV. The transitions between bands are smeared by 0.1 eV, and their lifetimes, which would smooth peaks and dips, are left out.", "A reflectance is a flat surface's at normal incidence, and the colour is that of its mirror reflection in daylight. They and ε are means over polarisations. The film is free-standing and has that mean ε, and the sunlight is AM1.5G. The sphere is far smaller than the wavelength, and a value for a range is a mean over photon energy. The dip is the lowest clear local minimum from 390 to 750 nm, and its place is only rough.", "r²SCAN puts the filled d bands of Au too high, so any transitions from them begin too low, in a true metal by some tenths of an eV."], "caution": "Some of these results are doubtful; see the notes after them.", "structure": {"cell": {"a": 7.93}, "sites": [["Y", "4a", 0, 0, 0], ["Au", "16e", 0.6251, 0.6251, 0.6251], ["Sb", "4c", 0.25, 0.25, 0.25]], "relaxed_in": "r²SCAN", "starting_structure": "a calculated one from the Alexandria database"}, "values": {"unscreened_plasma_energy_of_free_electrons_eV": null, "lowest_plasmon_eV": null, "interband_onset_eV": null, "reflectance_percent": {"450 nm": 56, "550 nm": 62, "633 nm": 59, "650 nm": 57}, "permittivity_at_633_nm": {"ε1": 7.9, "ε2": 34}, "dip_in_reflectance": {"wavelength_nm": 690, "reflectance_percent": 55}, "interband_ε2": {"0.5 eV": 40, "0.75 eV": 57, "1 eV": 47, "1.25 eV": 42, "1.5 eV": 42, "2 eV": 36, "3 eV": 17, "5 eV": 5.6}, "colour_CIELAB": {"L*": 83, "a*": -2, "b*": 4, "C*": 4}, "sunlight_absorbed_by_an_opaque_piece_percent": 39, "daylight_through_a_10_nm_film_percent": 14, "absorption_of_a_small_sphere_in_water_um2_per_um3": {"400 to 700 nm": 12, "700 to 1350 nm": 3.5}, "mean_interband_ε2_from_800_to_2500_nm": 47}, "ground_state": {"method": "r²SCAN", "program": "dft", "energy_above_hull_meV_per_atom": 121, "magnetic_order": "none"}, "notes_on_the_results": {"notes": ["In this method it is a semimetal, whose few free carriers depend on how the Fermi level is smeared. Their plasma energy comes out about 1.3 eV, which is too rough to count as a value, and the plasmon gets none either.", "Up to 8 eV, the mean ε₂ of the transitions between bands has local peaks of 63 at 0.8 eV, 36 at 2.0 eV, 14 at 4.2 eV and 6.9 at 5.8 eV. It is already over 1 at 0.3 eV, the lowest energy that is looked at, so no onset is given.", "Between 0.5 and 5 eV, a small sphere of it in water absorbs with its most prominent peak at 3.60 eV, where its cross-section for each volume is 48 μm² per μm³ and ε is −2.5 + 7.9i. By 5 eV that cross-section has risen further, to 96. The sphere's plasmon needs ε₁ near −3.5 and a small ε₂.", "The remaining notes are on the crystal's structure and ground state.", "Spin–orbit coupling takes the ground state's density of states at the Fermi level from 0.14 to 0.18 per eV per atom."]}, "run_times": {"this_property": ["r²SCAN single point with independent-particle optics (6 atoms, 8×8×8 k-mesh, 95 bands, k·p interpolation between the k-points): 47 s on 4 vCPUs (Intel Xeon)."]}}